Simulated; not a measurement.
{"formula": "SrPtSbO6", "space_group": "P312", "property": "Mössbauer parameters", "of": {"nucleus": "121Sb"}, "method": {"name": "r²SCAN", "program": "dft", "known_error": "In our tests its isomer shifts missed 16 measured ones by 0.5 mm/s on average, and its quadrupole couplings missed 83 measured ones of various elements, three of them Sb's, by 10% in the median."}, "notes": ["The parameters are for atoms at rest. Velocities are for the γ ray of 37.13 keV. The coupling is eQVzz, for the ground level's tabulated quadrupole moment Q of −543 mb (Stone, IAEA, INDC(NDS)-0833, 2021).", "The hyperfine field rests on the calculated magnetic order, leaves out its orbital and dipolar parts, and isn't given as a value. At Sb in Pd₂MnSb it was 15% too large (Phys. Rev. C 13, OSTI 7362589).", "The isomer shift is against InSb, from the density at the nucleus by a straight line that is fitted to the measured shifts of 16 sites. In our tests that line put InSb itself at +0.47 mm/s, and not at zero. How well it ranks similar crystals hasn't been tested.", "Spin–orbit coupling is left out, which can move the gradients at and beside Pt and Sb. In our tests it moved some heavy elements' by next to nothing, and Bi's in Bi₂Se₃ by over half.", "The gradients are those of the magnetic state, whose order, uneven filling of the orbitals or slight distortion can give a site a gradient or an asymmetry that the structure's symmetry forbids.", "The remaining notes are on the crystal's structure and ground state.", "Without a U, r²SCAN can turn an insulating oxide or halide with moments into a metal.", "r²SCAN can give a metal moments that are too large, or that the real one lacks, and can choose the wrong order."], "caution": "The crystal's structure or ground state is in some doubt; see the notes after the results.", "structure": {"cell": {"a": 5.263, "c": 5.395}, "sites": [["Sr", "1a", 0, 0, 0], ["Pt", "1d", "1/3", "2/3", 0.5], ["Sb", "1f", "2/3", "1/3", 0.5], ["O", "6l", 0.0024, 0.3713, 0.2982]], "relaxed_in": "r²SCAN", "starting_structure": "a calculated one from the Alexandria database"}, "values": {"sites": {"Sb": {"isomer_shift_mm_per_s": 6.81, "quadrupole_coupling_mm_per_s": -2.9, "Vzz_1e21_V_per_m2": 6.61, "asymmetry": 0, "Vzz_axis": "along c", "contact_hyperfine_field_T": null}}}, "ground_state": {"method": "r²SCAN", "program": "dft", "energy_above_hull_meV_per_atom": 51, "magnetic_order": "ferromagnetic"}, "notes_on_the_results": {"notes": ["At Sb the calculation gives a contact hyperfine field of −8.9 T, counted as positive along the crystal's net spin moment.", "By Löwdin's projections, Sb's valence shell holds 1.03 s and 1.75 p electrons, of which the p orbital along the axis of Vzz holds 0.56 electrons, and the two across it 0.60 each on average. These counts move charge from anions to cations, so they compare only between sites with like neighbours, and to about 0.03 electron. In our tests an imbalance of under 0.2 electron followed the gradient poorly. In a few test crystals an s electron was worth about −19 mm/s of shift, and a p electron +1.", "The remaining notes are on the crystal's structure and ground state.", "The Pt ions lie on a symmetry axis and, by a rough count from the net moment, may have their d level partly filled. Uniform strains that split it led to no clearly lower state, but no run started from a Jahn–Teller distortion that alternates from ion to ion. So r²SCAN could have missed a gap that needs such a distortion, or an order of the orbitals or charges."]}, "run_times": {"this_property": ["r²SCAN single point with electric field gradients, 2 runs (9 atoms, spin-polarised): 36 s (12×12×12 k-mesh) and 93 s (3,840 k-points) on 16 vCPUs (AMD EPYC).", "r²SCAN single point (9 atoms, 1,440 k-points, spin-polarised): 39 s on 16 vCPUs (AMD EPYC).", "Together these used 45 vCPU-minutes."]}}